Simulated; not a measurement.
{"formula": "La2Mn2O3Se2", "space_group": "I4/mmm", "property": "Bader charges", "method": {"name": "r²SCAN, with Bader's analysis of the density", "program": "our DFT code", "known_error": "In our tests on over 100 crystals, our DFT code's and VASP's mean charges of an element differed by 0.01 e in the median, and by about 0.3 e at most, in perchlorates, where our DFT code's match a calculation with all the electrons."}, "notes": ["A Bader charge is not an oxidation state: in a salt it's usually smaller, and in an alloy it also counts how the atoms share the space.", "Our own script averages the atoms' charges, and gives any maximum of the density on a bond between two like atoms of a non-metal or metalloid to those atoms.", "The remaining notes are on the crystal's structure and ground state.", "r²SCAN can choose the wrong magnetic order, or give one to a crystal that really has none."], "caution": "The crystal's structure or ground state is in some doubt; see the notes after the results.", "structure": {"cell": {"a": 4.11, "c": 19.157}, "sites": [["La", "4e", 0, 0, 0.1867], ["Mn", "4c", 0, 0.5, 0], ["O", "2a", 0, 0, 0], ["O", "4d", 0, 0.5, 0.25], ["Se", "4e", 0, 0, 0.4011]], "relaxed_in": "r²SCAN", "starting_structure": "a calculated one from the Materials Project"}, "values": {"mean_charges_e": {"La": 2.06, "Mn": 1.27, "O": -1.36, "Se": -1.28}, "mean_basin_volumes_Å3": {"La": 19.7, "Mn": 11.1, "O": 13.3, "Se": 30.1}}, "ground_state": {"method": "r²SCAN", "program": "our DFT code", "energy_above_hull_meV_per_atom": 0, "magnetic_order": "antiferromagnetic"}, "notes_on_the_results": {"notes": ["The remaining notes are on the crystal's structure and ground state.", "Without a U, the gap in r²SCAN of a compound with moments on an open d shell can be several times too narrow."]}, "run_times": {"this_property": ["Our DFT code, r²SCAN single point with Bader charges (18 atoms, 128 k-points, spin-polarised): 23 s on 16 vCPUs (AMD EPYC)."]}}